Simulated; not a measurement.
{"formula": "CoNi9Al2", "space_group": "P-1", "property": "magnetic ground state among collinear orders", "method": {"name": "r²SCAN", "program": "dft", "known_error": "On metals of V to Ni other than oxides and halides in our tests, it told rightly whether a magnet has a net moment or is an antiferromagnet in 82 of 96, made strong magnets' net moments 14% too large on average, and gave moments to 13 of 22 that have no magnetic order. Its competing phases and elements may have used any of our builds. Put on one zero, their energies agreed within 0.13 meV per atom in nine of ten, but about one magnetic run in fifty ended in another state."}, "notes": ["The moments are spins alone, and a site's is that within a sphere whose radius is about 0.4 of its atom's shortest bond.", "A label such as Ni1 counts that element's sites, in the structure's order.", "Moments that are too large can reverse the polarisation's sign, as they do in iron.", "r²SCAN puts the magnetic metals Cr, Fe and Co too low in energy beside many of their compounds, so one that has been made can seem unstable, most of all where that element is among its competing phases.", "In our tests r²SCAN made most magnetic metals' net moments too large, a few by over half. A weak moment can be several times too large, and even a large one may not be real."], "caution": "Some of these results are doubtful; see the notes after them.", "structure": {"cell": {"a": 4.259, "b": 5.624, "c": 6.093, "alpha": 68.43, "beta": 88.61, "gamma": 74.87}, "sites": [["Co", "1a", 0, 0, 0], ["Ni", "1h", 0.5, 0.5, 0.5], ["Ni", "2i", 0.1623, 0.5017, 0.1668], ["Ni", "2i", 0.2597, 0.7378, 0.7569], ["Ni", "2i", 0.3304, 0.0048, 0.3282], ["Ni", "2i", 0.4215, 0.2452, 0.9209], ["Al", "2i", 0.0902, 0.2337, 0.5857]], "relaxed_in": "r²SCAN", "starting_structure": "a calculated one from the Alexandria database"}, "values": {"magnetic_order": "ferromagnetic", "kind_of_order_is_decided_in_this_method": true, "net_moment_μB_per_formula_unit": 5.74, "magnetisation_T": 0.51, "site_moments_μB": {"Co": 1.77, "Ni1": 0.28, "Ni2": 0.51, "Ni3": 0.62, "Ni4": 0.34, "Ni5": 0.71, "Al": -0.03}, "spin_polarisation_at_fermi_level_percent": -62, "list_of_orders": [{"order": "parallel spins", "energy_meV_per_magnetic_atom": 0}, {"order": "spins opposed in none of the Ni5–Ni5 pairs at 2.47 Å, none at 3.56 Å, none of the Co–Co pairs at 4.26 Å and all of the Ni5–Ni5 pairs at 5.00 Å", "energy_meV_per_magnetic_atom": 9.5}, {"order": "spins opposed in none of the Ni5–Ni5 pairs at 2.47 Å, all at 3.56 Å, none of the Co–Co pairs at 4.26 Å and all of the Ni5–Ni5 pairs at 5.00 Å", "energy_meV_per_magnetic_atom": 34}]}, "ground_state": {"method": "r²SCAN", "program": "dft", "energy_above_hull_meV_per_atom": 78}, "notes_on_the_results": {"notes": ["By their coarse meshes of k-points, the list's energies can be several meV off.", "The polarisation is averaged over about 0.1 eV, and is negative since it favours the minority spin.", "This is the lowest state found from 18 collinear starts. The list's distances and energies, per magnetic atom, are from rougher runs with fewer k-points, on the structure relaxed from parallel spins. With the two compared states relaxed and with the full k-points, the best other state lies 9.3 meV per magnetic atom higher. The list leaves out further states, from +36 up. The atoms that count as magnetic here are all of the Co and 2/3 of the Ni."]}}